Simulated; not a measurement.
{"formula": "Ir2Al5", "space_group": "P6_3/mmc", "property": "relaxed structure and formation energy", "method": {"name": "r²SCAN", "program": "our DFT code", "known_error": "On alloys and other crystals with few anions or none in our tests, it missed measured formation enthalpies by 0.05 eV per atom and volumes by 1.5% on average. Its competing phases and elements may have used any of our builds. Put on one zero, their energies agreed within 0.13 meV per atom in nine of ten, but about one magnetic run in fifty ended in another state."}, "notes": ["A learned potential took the relaxation's first steps, and DFT finished it. No distortion of lower symmetry was looked for, except any that an order of spins or orbitals brings, so the crystal may be unstable against one.", "The values with spin–orbit coupling rest on a further run, with no atom moved. All the others leave it out. In our tests on six compounds, our DFT code and VASP differed by 0.01 eV per atom on average in the coupling's effect on the formation energy.", "The hull is built from a list of measured and predicted phases of these elements, in the same method. Most of those were relaxed by a learned potential and then loosely by DFT, which in a few left the potential's cell as it was.", "In our tests the cohesive energies of 22 transition metals missed by 0.4 eV per atom on average, and a compound carries its elements' errors in proportion.", "The states at the Fermi level are averaged over about 0.1 eV.", "A label such as Ir1 counts that element's sites, in the structure's order.", "The formation energy is relative to fcc Ir and fcc Al.", "Our list of phases has no other structure of this formula, so none was compared."], "structure": {"cell": {"a": 7.978, "c": 7.836}, "sites": [["Ir", "2c", "1/3", "2/3", 0.25], ["Ir", "6h", 0.8683, 0.7366, 0.25], ["Al", "2a", 0, 0, 0], ["Al", "6h", 0.5252, 0.0504, 0.25], ["Al", "12k", 0.1891, 0.3782, 0.0636]], "relaxed_in": "r²SCAN", "before_relaxation": {"source": "a guess, made by putting other elements into another crystal's structure, and relaxing or resizing it with learned potentials", "space_group": "P6_3/mmc", "cell": {"a": 7.961, "c": 7.867}, "sites": [["Ir", "2c", "1/3", "2/3", 0.25], ["Ir", "6h", 0.8705, 0.741, 0.25], ["Al", "2a", 0, 0, 0], ["Al", "6h", 0.5259, 0.0518, 0.25], ["Al", "12k", 0.1899, 0.3798, 0.0628]]}}, "values": {"formation_energy_eV_per_atom": -0.814, "energy_above_hull_meV_per_atom": 0, "cohesive_energy_eV_per_atom": 5.42, "band_gap_eV": 0.0, "states_at_fermi_level_per_eV_per_atom": 0.08, "unenhanced_sommerfeld_coefficient_mJ_per_K2_per_mol_of_atoms": 0.2, "density_g_per_cm3": 7.99, "volume_Å3_per_atom": 15.43, "magnetic_order": "none", "formation_energy_with_spin_orbit_eV_per_atom": -0.802, "band_gap_with_spin_orbit_eV": 0.0, "states_at_fermi_level_with_spin_orbit_per_eV_per_atom": 0.09, "dimensions_of_bonding": 3, "is_polar": false, "nearest_neighbours_Å": {"Ir–Al": 2.47, "Al–Al": 2.66}, "neighbours": {"Ir1": "9 Al (6 at 2.47 and 3 at 2.65 Å)", "Ir2": "10 Al at 2.48 to 2.74 Å", "Al1": "6 Al at 2.66 Å and 6 Ir at 2.67 Å [icosahedron]", "Al2": "3 Ir (2 at 2.48 and 1 at 2.65 Å) and 8 Al (4 at 2.80 and 4 at 3.15 Å)", "Al3": "4 Ir (1 at 2.47, 1 at 2.58 and 2 at 2.74 Å) and 8 Al at 2.66 to 3.15 Å"}, "shortest_distances_of_other_pairs_Å": {"Ir–Ir": 3.15}, "lowest_mixture_of_other_formulas": [{"formula": "Ir8Al21", "space_group": "I4_1/a", "share_of_atoms": 0.829, "formation_energy_eV_per_atom": -0.795, "structure_is_by_analogy": true}, {"formula": "IrAl2", "space_group": "Cmcm", "share_of_atoms": 0.171, "formation_energy_eV_per_atom": -0.881, "structure_is_by_analogy": true}], "energy_above_that_mixture_meV_per_atom": -4}, "notes_on_the_results": {"notes": ["The relaxed crystal is itself among the listed phases, one built by analogy with a form of Rh₂Al₅.", "No moments survive from a start with parallel spins."]}, "run_times": {"relaxation_and_ground_state": ["The learned potential PET-MAD, first guess at the structure, which DFT may not use (28 atoms): 15 s on 4 vCPUs (AMD EPYC).", "Our DFT code, r²SCAN single point, 2 runs (28 atoms): 15 s (5×5×5 k-mesh, light settings) and 22 s (3×3×3 k-mesh, spin-polarised) on 4 vCPUs (AMD EPYC).", "Our DFT code, r²SCAN single point, 2 runs (28 atoms): 9 s (5×5×5 k-mesh, spin-polarised, light settings) and 11 s (7×7×7 k-mesh) on 16 vCPUs (AMD EPYC).", "Our DFT code, r²SCAN relaxation (28 atoms, 5×5×5 k-mesh, 6 steps): 12 s on 16 vCPUs (AMD EPYC).", "Our DFT code, r²SCAN single point with band energies (28 atoms, 5×5×5 k-mesh, bands at 80 k-points): 17 s on 16 vCPUs (AMD EPYC).", "Our DFT code, r²SCAN single point with density of states (28 atoms, 4×4×4 k-mesh, 8×8×8 k-mesh for the density of states): 13 s on 16 vCPUs (AMD EPYC).", "Our DFT code, r²SCAN+SOC single point with density of states (28 atoms, 4×4×4 k-mesh, 8×8×8 k-mesh for the density of states): 35 s on 16 vCPUs (AMD EPYC).", "Together these used 29 vCPU-minutes."]}}